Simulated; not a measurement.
{"formula": "Bi4Te2O9Br2", "space_group": "P4mm", "property": "band gap", "method": {"name": "HSE06, without phonons or spin–orbit coupling, but for the values that name the coupling", "program": "dft", "known_error": "In our tests on 56 compounds of Tl, Pb or Bi, HSE06 without spin–orbit coupling missed the measured gap by 0.5 eV on average, and was usually too wide."}, "notes": ["The change that spin–orbit coupling makes to the gap is from HSE06 made self-consistent with it.", "In our tests on 16 gaps under 4 eV, HSE06 with the coupling was 0.2 eV narrower than measured on average, and it can be 1 eV narrower in an ionic crystal."], "caution": "The crystal's structure or ground state is in some doubt; see the notes after the results.", "structure": {"cell": {"a": 5.498, "c": 9.34}, "sites": [["Bi", "1a", 0, 0, 0], ["Bi", "1b", 0.5, 0.5, 0.0147], ["Bi", "2c", 0.5, 0, 0.7402], ["Te", "1a", 0, 0, 0.4912], ["Te", "1b", 0.5, 0.5, 0.442], ["Br", "2c", 0.5, 0, 0.2028], ["O", "1a", 0, 0, 0.6902], ["O", "4d", 0.257, 0.257, 0.8843], ["O", "4d", 0.2697, 0.2697, 0.5369]], "relaxed_in": "r²SCAN+rVV10", "starting_structure": "a calculated one from the Materials Project"}, "values": {"band_gap_eV": 3.02, "gap_type": "indirect", "valence_top_at": "A", "conduction_bottom_at": "Γ", "least_direct_gap_eV": 3.42, "least_direct_gap_at": "X", "band_gap_with_spin_orbit_eV": 2.72, "least_direct_gap_with_spin_orbit_eV": 3.22}, "ground_state": {"method": "r²SCAN+rVV10", "program": "dft", "energy_above_hull_meV_per_atom": 31, "band_gap_eV": 2.44, "band_gap_with_spin_orbit_eV": 2.14, "magnetic_order": "none"}, "notes_on_the_results": {"notes": ["The remaining notes are on the crystal's structure and ground state.", "Learned potentials relaxed some other structures of this formula and put them higher, and DFT didn't calculate them, so one may still be lower."]}, "run_times": {"this_property": ["HSE06 single point with band energies, 2 runs (17 atoms): 22 s (18 k-points, bands at 3 k-points) and 62 s (75 k-points, bands at 5 k-points) on 16 vCPUs (Intel Xeon).", "HSE06+SOC single point with band energies (17 atoms, 18 k-points, bands at 3 k-points): 1.8 min on 32 vCPUs (Intel Xeon).", "Together these used 80 vCPU-minutes."]}}